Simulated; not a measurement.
{"formula": "Sb(CH3)(N3)2", "space_group": "P-1", "property": "band gap", "method": {"name": "HSE06, without phonons or spin–orbit coupling, but for the values that name the coupling", "program": "dft", "known_error": "In our tests on 150 semiconductors to which it gave 1 to 4 eV, HSE06 missed the measured gap by 0.3 eV on average, and was up to about 1 eV too narrow in ionic ones."}, "notes": ["HSE06's band edges were sought on its k-mesh, at points where the ground state's bands lie at or near their edges, and where its own levels pointed to a narrower gap. So a place that symmetry doesn't fix is usually taken from those bands, and is only rough.", "The change that spin–orbit coupling makes to the gap is from HSE06 made self-consistent with it.", "Coordinates of k are in the reciprocal axes of the conventional cell.", "The remaining notes are on the crystal's structure and ground state.", "r²SCAN makes azides too stable beside N₂. So an azide can seem stable though the real one would release energy by giving off N₂."], "values": {"band_gap_eV": 3.67, "gap_type": "indirect", "valence_top_at": "near k = (0.14, 0.26, −0.21)", "conduction_bottom_at": "near k = (−0.37, 0.31, 0.04)", "least_direct_gap_eV": 3.88, "least_direct_gap_at": "near k = (−0.21, 0.07, 0.18)", "band_gap_with_spin_orbit_eV": 3.64, "least_direct_gap_with_spin_orbit_eV": 3.83}, "structure": {"cell": {"a": 5.63, "b": 6.852, "c": 7.811, "alpha": 100.3, "beta": 107.53, "gamma": 99.98}, "sites": [["Sb", "2i", 0.0482, 0.4596, 0.2583], ["C", "2i", 0.3412, 0.7148, 0.8553], ["N", "2i", 0.0423, 0.321, 0.9193], ["N", "2i", 0.0369, 0.8601, 0.1507], ["N", "2i", 0.0628, 0.3274, 0.5462], ["N", "2i", 0.1091, 0.0326, 0.2125], ["N", "2i", 0.2377, 0.2496, 0.6082], ["N", "2i", 0.4002, 0.173, 0.6614], ["H", "2i", 0.3692, 0.8339, 0.9772], ["H", "2i", 0.3845, 0.7837, 0.7495], ["H", "2i", 0.4662, 0.6133, 0.8944]], "relaxed_in": "r²SCAN+rVV10", "starting_structure": "a measured one from the Crystallography Open Database"}, "ground_state": {"method": "r²SCAN+rVV10", "program": "dft", "energy_above_hull_meV_per_atom": 461, "band_gap_eV": 2.96, "band_gap_with_spin_orbit_eV": 2.93, "magnetic_order": "none"}, "notes_on_the_results": {"notes": ["The remaining notes are on the crystal's structure and ground state.", "Its volume ends 5% smaller than in the measured structure from which it began. The calculation leaves out thermal and zero-point expansion."]}, "run_times": {"this_property": ["HSE06 single point with band energies, 2 runs (22 atoms): 13 s (18 k-points, bands at 3 k-points) and 21 s (36 k-points, bands at 10 k-points) on 16 vCPUs (AMD EPYC).", "HSE06+SOC single point with band energies (22 atoms, 18 k-points, bands at 3 k-points): 77 s on 16 vCPUs (AMD EPYC).", "Together these used 30 vCPU-minutes."]}}